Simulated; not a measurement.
{"formula": "Au7In3", "space_group": "P-1", "property": "Mössbauer parameters", "of": {"nucleus": "197Au"}, "method": {"name": "r²SCAN", "program": "dft", "known_error": "Those of linear gold(I) were 11 to 38% too small, and those of square-planar gold(III) up to 1.9 mm/s off, most of all where the measured one is near zero."}, "notes": ["Spin–orbit coupling is left out, which can move the gradients at and beside Au and In. In our tests it moved some heavy elements' by next to nothing, and Bi's in Bi₂Se₃ by over half.", "The line was fitted to shifts from −1.47 to +2.45 mm/s, so one outside that range may be further off."], "caution": "The crystal's structure or ground state is in some doubt; see the notes after the results.", "values": {"sites": {"Au1": {"isomer_shift_mm_per_s": null, "quadrupole_splitting_mm_per_s": -2.65, "Vzz_1e21_V_per_m2": -22.8, "asymmetry": 0.79, "Vzz_axis": "at 31° to its shortest bond (to Au)"}, "Au2": {"isomer_shift_mm_per_s": null, "quadrupole_splitting_mm_per_s": 1.5, "Vzz_1e21_V_per_m2": 14.1, "asymmetry": 0.2, "Vzz_axis": "at 59° to its shortest bond (to In)"}, "Au3": {"isomer_shift_mm_per_s": null, "quadrupole_splitting_mm_per_s": -1.34, "Vzz_1e21_V_per_m2": -12.4, "asymmetry": 0.36, "Vzz_axis": "towards a neighbouring Au"}, "Au4": {"isomer_shift_mm_per_s": null, "quadrupole_splitting_mm_per_s": -1.38, "Vzz_1e21_V_per_m2": -12.8, "asymmetry": 0.28, "Vzz_axis": "towards a neighbouring Au"}}}, "structure": {"cell": {"a": 4.792, "b": 5.71, "c": 7.641, "alpha": 72.07, "beta": 84.76, "gamma": 85.66}, "sites": [["Au", "1a", 0, 0, 0], ["Au", "2i", 0.2674, 0.7015, 0.6228], ["Au", "2i", 0.2971, 0.0726, 0.2733], ["Au", "2i", 0.4734, 0.6857, 0.1064], ["In", "1c", 0, 0.5, 0], ["In", "2i", 0.1913, 0.2352, 0.6026]], "relaxed_in": "r²SCAN", "starting_structure": "a calculated one from the Alexandria database"}, "ground_state": {"method": "r²SCAN", "program": "dft", "energy_above_hull_meV_per_atom": 24, "magnetic_order": "none"}, "notes_on_the_results": {"notes": ["The parameters are for atoms at rest. Velocities are for the γ ray of 77.3 keV. The splitting has the sign of eQVzz, for the ground level's tabulated quadrupole moment Q of +547 mb (Stone, IAEA, INDC(NDS)-0833, 2021). A site's number counts its element's sites in the structure's order.", "At Au1 the isomer shift comes out as +1.59 mm/s.", "At Au2 the isomer shift comes out as +2.58 mm/s.", "At Au3 the isomer shift comes out as +1.02 mm/s.", "At Au4 the isomer shift comes out as +0.78 mm/s.", "By Löwdin's projections in the DFT code, Au1's d orbitals hold 9.70 electrons, and dxy + dx²−y² − (dxz + dyz)/2 − dz² is 0.00, with z along the axis of Vzz; Au2's d orbitals hold 9.69 electrons, and dxy + dx²−y² − (dxz + dyz)/2 − dz² is −0.03, with z along the axis of Vzz; Au4's d orbitals hold 9.73 electrons, and dxy + dx²−y² − (dxz + dyz)/2 − dz² is +0.03, with z along the axis of Vzz. These counts move charge from anions to cations, so they compare only between sites with like neighbours, and to about 0.03 electron. A positive imbalance makes Vzz more positive, but uneven p orbitals, which aren't counted, often outweigh it.", "The isomer shift is against a source in Pt, from the density at the nucleus by a straight line that is fitted to the measured shifts of 12 sites. It misses those by nearly a fifth of their range, so the shift isn't given as a value.", "The remaining notes are on the crystal's structure and ground state.", "The crystal lies 24 meV per atom above another structure of this formula, one from the Materials Project in space group P-3c1."]}, "run_times": {"this_property": ["r²SCAN single point with electric field gradients (10 atoms, 2,160 k-points): 2.9 min on 16 vCPUs (Intel Xeon).", "r²SCAN single point with electric field gradients on a coarser k-mesh as a check (10 atoms, 1,001 k-points): 76 s on 16 vCPUs (Intel Xeon).", "r²SCAN single point (10 atoms, 504 k-points): 37 s on 16 vCPUs (Intel Xeon).", "Together these used 76 vCPU-minutes."]}}